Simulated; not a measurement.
{"formula": "Ca2Ni3CuAs4", "space_group": "P-4m2", "property": "plasma frequency and Fermi velocity", "method": {"name": "r²SCAN", "program": "The DFT code and BoltzTraP2 26.3.1", "known_error": "In our tests on 28 metals, its plasma frequencies missed the measured ones by 13% in the median and were mostly too high, most of all in the magnets Fe and FeSn, at 1.7 and 2.6 times the measured."}, "notes": ["BoltzTraP2 interpolated the bands from 780 irreducible k-points. The sums over the Fermi surface are at 300 K, without spin–orbit coupling. The plasma frequency is Drude's, unscreened. All electrons are taken to have one mean free path λ, which isn't calculated. Correlations that make electrons heavier are left out."], "structure": {"cell": {"a": 4.136, "c": 9.632}, "sites": [["Ca", "2g", 0, 0.5, 0.2503], ["Ni", "1a", 0, 0, 0], ["Ni", "2g", 0, 0.5, 0.6195], ["Cu", "1b", 0.5, 0.5, 0], ["As", "1c", 0.5, 0.5, 0.5], ["As", "1d", 0, 0, 0.5], ["As", "2g", 0, 0.5, 0.8628]], "relaxed_in": "r²SCAN", "starting_structure": "a calculated one from the Alexandria database"}, "values": {"plasma_frequency_eV": 4.03, "rms_fermi_velocity_1e5_m_per_s": 5.41, "resistivity_times_mean_free_path_1e-16_ohm_m2": 17.3, "lowest_plasma_frequency_eV": 3.2, "highest_plasma_frequency_eV": 4.38, "resistivity_times_mean_free_path_along_best_axis_1e-16_ohm_m2": 14.5, "resistivity_times_mean_free_path_along_worst_axis_1e-16_ohm_m2": 28.4}, "ground_state": {"method": "r²SCAN", "program": "dft", "energy_above_hull_meV_per_atom": 12, "magnetic_order": "none"}, "notes_on_the_results": {"notes": ["The plasma frequency is 4.38 eV in the ab plane and 3.20 along c, with a root mean square of 4.03. On their own k-mesh, these sums have 0.35 states per eV and atom at the Fermi level.", "The resistivity times λ is 14.5 × 10⁻¹⁶ Ω m² in the ab plane and 28.4 along c, with a harmonic mean of 17.3."]}, "run_times": {"this_property": ["r²SCAN single point with band energies (10 atoms, 256 k-points, bands at 56 k-points): 26 s on 4 vCPUs (AMD EPYC).", "r²SCAN single point with band energies, 6 runs (10 atoms, 256 k-points): from 13 s (bands at 126 k-points) to 30 s (bands at 780 k-points) on 16 vCPUs (AMD EPYC), summing to 2.4 min.", "BoltzTraP2, band interpolation and Boltzmann transport, 4 runs (10 atoms, 5 bands): from 5 s (56 irreducible k-points) to 9 s (780 irreducible k-points) on 4 vCPUs (AMD EPYC), summing to 24 s.", "Together these used 41 vCPU-minutes."]}}